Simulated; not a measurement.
{"formula": "Nb4VMn5", "space_group": "P4/mmm", "property": "plasma frequency and Fermi velocity", "method": {"name": "r²SCAN", "program": "The DFT code and BoltzTraP2 26.3.1", "known_error": "In our tests on 28 metals, its plasma frequencies missed the measured ones by 13% in the median and were mostly too high, most of all in the magnets Fe and FeSn, at 1.7 and 2.6 times the measured."}, "notes": ["BoltzTraP2 interpolated the bands from 3322 irreducible k-points. The sums over the Fermi surface are at 300 K, without spin–orbit coupling. The plasma frequency is Drude's, unscreened. All electrons are taken to have one mean free path λ, which isn't calculated. Correlations that make electrons heavier are left out.", "These are the figures of the magnetic order that is given, and can change much with that order.", "The remaining notes are on the crystal's structure and ground state.", "r²SCAN can give a metal moments that are too large, or that the real one lacks, and can choose the wrong order."], "caution": "The crystal's structure or ground state is in some doubt; see the notes after the results.", "structure": {"cell": {"a": 3.044, "c": 15.475}, "sites": [["Nb", "2g", 0, 0, 0.2045], ["Nb", "2g", 0, 0, 0.4013], ["V", "1a", 0, 0, 0], ["Mn", "1d", 0.5, 0.5, 0.5], ["Mn", "2h", 0.5, 0.5, 0.094], ["Mn", "2h", 0.5, 0.5, 0.3021]], "relaxed_in": "r²SCAN", "starting_structure": "a calculated one from the Alexandria database"}, "values": {"plasma_frequency_eV": 3.23, "rms_fermi_velocity_1e5_m_per_s": 3.12, "resistivity_times_mean_free_path_1e-16_ohm_m2": 17.3, "lowest_plasma_frequency_eV": 1.45, "highest_plasma_frequency_eV": 3.82, "resistivity_times_mean_free_path_along_best_axis_1e-16_ohm_m2": 12.5, "resistivity_times_mean_free_path_along_worst_axis_1e-16_ohm_m2": 72.8}, "ground_state": {"method": "r²SCAN", "program": "dft", "energy_above_hull_meV_per_atom": 76, "magnetic_order": "antiferromagnetic", "kind_of_order_is_decided_in_this_method": false}, "notes_on_the_results": {"notes": ["The plasma frequency is 3.82 eV in the ab plane and 1.45 along c, with a root mean square of 3.23. On their own k-mesh, these sums have 0.59 states per eV and atom at the Fermi level.", "The resistivity times λ is 12.5 × 10⁻¹⁶ Ω m² in the ab plane and 72.8 along c, with a harmonic mean of 17.3.", "The remaining notes are on the crystal's structure and ground state.", "The magnetic order is undecided, since the lowest states are too close to rank with confidence."]}, "run_times": {"this_property": ["r²SCAN single point with band energies, 25 runs (20 atoms, 324 k-points, spin-polarised): from 47 s (bands at 42 k-points) to 2.3 min (bands at 320 k-points) on 16 vCPUs (AMD EPYC), summing to 43 min.", "BoltzTraP2, band interpolation and Boltzmann transport, 5 runs (20 atoms): from 3 s (30 bands, 42 irreducible k-points) to 22 s (30 bands, 1,265 irreducible k-points) on 4 vCPUs (AMD EPYC), summing to 51 s.", "BoltzTraP2, band interpolation and Boltzmann transport (20 atoms, 30 bands, 3,322 irreducible k-points): 1.8 min on 32 vCPUs (AMD EPYC).", "Together these used 12 vCPU-hours."]}}